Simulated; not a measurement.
{"formula": "Pd14AlSn", "space_group": "P4/mmm", "property": "orbital make-up of the electronic states", "method": {"name": "r²SCAN, with Löwdin's projections of the states", "program": "our DFT code", "known_error": "In our tests on 61 crystals, our DFT code and VASP agreed within 0.05 eV on a centre and 1 point on a share nine times in ten, but another choice of orbitals often changes a share by 10 to 60% of itself, and typically moves a centre by 0.1 eV, or by 0.3 for an early metal's d and 0.7 for a metal's p."}, "notes": ["Our DFT code projects the states on free atoms' orbitals, made orthogonal by Löwdin's method, and our own script averages over energy, so counts and shares are approximate.", "A shell's centre is the mean energy of the middle 80% of its filled states, over all its element's atoms, and its marks are the means around their 10% and 90% points. Its count includes its share of the bonds, so a formally empty shell has one too.", "Energies are from the Fermi level, and states are counted down to −12 eV, or −17 for Al 3p, Sn 5s and Sn 5p. A shell may have gaps between its marks, so its centre is a mean and needn't be a level. Weight in a distant band can pull a mark far out, and the centre too.", "Densities of states are of both spins, and are converged to about 5%, except beside narrow peaks and in dips. Those at the Fermi level are averaged over about 0.1 eV, so beside a steep edge they take in its tail.", "The rest of the states lies in shells that aren't named, such as most elements' outer s, or in no orbital, as between the atoms. Most metals' empty p shells aren't projected on, so their neighbours' counts and shares take in part of that weight.", "These states are calculated without spin–orbit coupling, which would split Sn 5p."], "structure": {"cell": {"a": 5.618, "c": 7.645}, "sites": [["Pd", "1a", 0, 0, 0], ["Pd", "1c", 0.5, 0.5, 0], ["Pd", "2e", 0, 0.5, 0.5], ["Pd", "2f", 0, 0.5, 0], ["Pd", "8r", 0.2466, 0.2466, 0.2543], ["Al", "1b", 0, 0, 0.5], ["Sn", "1d", 0.5, 0.5, 0.5]], "relaxed_in": "r²SCAN", "starting_structure": "a calculated one from the Alexandria database"}, "values": {"filled_shells": {"Pd 4d": {"electrons_per_atom": 9.3, "centre_eV": -2.59, "lower_mark_eV": -4.6, "upper_mark_eV": -0.6}, "Al 3p": {"electrons_per_atom": 1.9, "centre_eV": -3.9, "lower_mark_eV": -5.7, "upper_mark_eV": -1.2}, "Sn 5s": {"electrons_per_atom": 1.3, "centre_eV": -8.33, "lower_mark_eV": -9.5, "upper_mark_eV": -2.1}, "Sn 5p": {"electrons_per_atom": 2.4, "centre_eV": -4.39, "lower_mark_eV": -5.9, "upper_mark_eV": -1.4}}, "states_at_the_fermi_level_per_eV_per_atom": 0.87, "mean_states_per_eV_per_atom_in_ranges_from_the_fermi_level": {"−1.5 to 0 eV": 1.59, "−0.3 to 0 eV": 1.36, "0 to 0.3 eV": 0.63, "0 to 1.5 eV": 0.37}, "shares_at_the_fermi_level_percent": {"Pd 4d": 89, "Sn 5p": 2, "Al 3p": 1, "Sn 5s": 1, "the rest": 7}, "states_at_the_fermi_level_per_eV_per_atom_of_its_element": {"Pd 4d": 0.89, "Al 3p": 0.18, "Sn 5s": 0.076, "Sn 5p": 0.24}}, "ground_state": {"method": "r²SCAN", "program": "our DFT code", "energy_above_hull_meV_per_atom": 20, "magnetic_order": "none"}, "notes_on_the_results": {"notes": ["Within 1.5 eV of the Fermi level the density of states, per eV and atom and averaged over about 0.1 eV, is highest (2.09) at −1.30 eV. Within 1.5 eV of the Fermi level it is lowest (0.22) at the upper end of that range."]}, "run_times": {"this_property": ["Our DFT code, r²SCAN single point with density of states (16 atoms, 245 k-points, 1,296-point k-mesh for the density of states): 49 s on 16 vCPUs (Intel Xeon)."]}}